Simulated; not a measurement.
{"reaction": "RhCp(C4H6) → RhCp + butadiene", "what": "Loss of C4H6 from (butadiene)(cyclopentadienyl)rhodium as a neutral molecule, in the gas", "ligands": {"Cp": "cyclopentadienyl", "C4H6": "butadiene"}, "about": "Each species is calculated as one uncharged molecule in vacuum, in its lowest form found, whatever its form in a real solid, liquid or vapour. Molecules are chosen to fill series, and some have never been made.", "series": ["Loss of C4H6 from MCp(C4H6) as a neutral molecule, in the gas", "Loss of L from RhCpL as a neutral molecule, in the gas", "Loss of C4H6 from Rh(C4H6)Z as a neutral molecule, in the gas"], "method": {"program": "Our DFT code, in Gaussian basis sets, with all electrons and scalar relativity (X2C).", "structures": "Shapes, conformers and spins were searched with the learned potential OrbMol-v2. The lowest few of each spin were then relaxed in PBE0-D3(BJ), which also gave the harmonic vibrations. That used x2c-TZVPPall on C and H, and the energies' basis on other atoms.", "energies": "Single points on those structures, each with a search for lower electronic states, in x2c-TZVPPall (quadruple zeta from K on) with added diffuse functions, and with no counterpoise correction. Open shells are unrestricted, and so is a singlet where that lowers it. Each species has the spin that is lowest in ωB97M-V, which is the main method. ωB97M(2) is a double hybrid. Its second-order term can fail badly for a partly filled d shell, above all in the first row.", "CCSD(T)": "On restricted Hartree–Fock orbitals, in x2c-TZVPPall, plus MP2's change on going to x2c-QZVPPall with added diffuse functions. Hf to Hg instead have cc-pwCVTZ-PP and cc-pwCVQZ-PP, with core potentials. The valence is correlated, with any shells just under it, and the rest is frozen. It isn't extrapolated to a complete basis.", "ωB97M-V in PySCF": "A repeat in a second code, PySCF, on the same structures, in def2-TZVPPD, which has core potentials beyond Kr and otherwise no relativity.", "thermal_terms": "An ideal gas at 1 bar, of rigid rotors with PBE0-D3(BJ)'s unscaled harmonic vibrations. The entropy of modes under about 100 cm⁻¹ is damped by Grimme's formula. Only one conformer counts, so entropies and free energies of floppy molecules are rough. All the methods share these terms, and the spin–orbit shift.", "charges_and_bond_orders": "Intrinsic charges and spin populations come from our DFT code's own form of intrinsic atomic orbitals, and bond orders are Wiberg–Mayer indices in similar orbitals.", "spin_orbit_coupling": "Its shift is that of self-consistent two-component PBE0, in a triple-zeta basis with spin–orbit core potentials on heavy atoms. A light degenerate radical has its first-order lowering instead, and a free F, Cl or Br atom has its hydride's shift plus that lowering (an atom's from our DFT code's built-in PBE atom)."}, "check_against_measurements": "This reaction counts as unchecked, as the check had too few cases like it. On 25 measured binding enthalpies of neutral ligands (mostly CO on transition metals, and amines and ethers on group 13), ωB97M-V is off by a mean of 13 kJ/mol (12%), and misses the marks that were set beforehand.", "check_of_the_search": "Of 139 random reactions that were searched again, with 2.5 times the effort and other random starts, 0 of 263 species and 2 of 32 saddles came out over 4 kJ/mol lower. The largest fall in a barrier was 41 kJ/mol (13%). The reaction enthalpies moved by a mean of 0.1 kJ/mol (0.04%). That leaves out 1 whose repeat hadn't ended.", "doubts": ["Some of these results are doubtful; see the notes after them."], "products_less_reactants": {"enthalpy_at_298_K_kJ_per_mol": {"ωB97M-V": 305.1, "PBE0-D3(BJ)": 325.1, "r²SCAN-D4": 346.4, "ωB97M(2)": 366.3, "CCSD(T)": 351.7, "ωB97M-V in PySCF": 301.3}, "agreement": "The 6 values agree on its sign. They span 65 kJ/mol, or 21% of ωB97M-V's.", "its_parts_kJ_per_mol": {"ωB97M-V electronic energy": 314.9, "spin–orbit shift": -0.9, "PBE0-D3(BJ) zero-point energy": -13.6, "heating to 298 K": 4.8}, "PBE0-D3(BJ)_entropy_at_298_K_J_per_mol_K": 202, "ωB97M-V_Gibbs_energy_at_1_bar_kJ_per_mol": {"298 K": 245, "500 K": 203, "700 K": 162}, "D3(BJ)_dispersion's_part_of_PBE0's_value_kJ_per_mol": 18.5}, "the_broken_bond_in_PBE0-D3(BJ)": {"ligand": "C4H6", "binds": "by 4 of its 4 possible donor atoms", "distances_Å": {"Rh–C": [2.091, 2.091, 2.121, 2.121]}, "sum_of_those_bonds'_orders": 1.88, "ligand's_intrinsic_charge_e": -0.34, "ligand's_Bader_charge_e": -0.25, "electronic_energy_to_part_the_unrelaxed_fragments_kJ_per_mol": 517, "their_relaxation_afterwards_kJ_per_mol": {"the rest": -3, "the ligand": -178}}, "ceilings_on_the_rate": {"method": "A rough ceiling, as no path was searched: the equilibrium constant, times the rate at which the two products would rejoin if every collision of hard spheres 5 Å across did so, and at most kT/h. A barrier to rejoining, a change of spin or the need to line up makes the real rate lower, perhaps by powers of ten. It's the forward rate alone, in the high-pressure limit, so a small molecule at a reactor's pressure can be far slower, and a surface far faster. The rates aren't checked against measurements, and an error of 10 kJ/mol changes one 8-fold at 300 °C. The methods share their entropies, whose error can be tenfold too, and isn't in the spread.", "200 °C": {"log10_of_the_rate_per_s": {"ωB97M-V": -13.3, "PBE0-D3(BJ)": -15.5, "r²SCAN-D4": -17.8, "ωB97M(2)": -20.0, "CCSD(T)": -18.4}, "spread_across_methods_in_powers_of_ten": 6.8, "in_ωB97M-V": {"set_by": "the products' parting", "ΔH_kJ_per_mol": 304, "log10_of_the_prefactor_of_exp(−ΔH/RT)_per_s": 20.3}}, "300 °C": {"log10_of_the_rate_per_s": {"ωB97M-V": -7.4, "PBE0-D3(BJ)": -9.2, "r²SCAN-D4": -11.2, "ωB97M(2)": -13.0, "CCSD(T)": -11.7}, "spread_across_methods_in_powers_of_ten": 5.6, "in_ωB97M-V": {"set_by": "the products' parting", "ΔH_kJ_per_mol": 303, "log10_of_the_prefactor_of_exp(−ΔH/RT)_per_s": 20.2}}, "400 °C": {"log10_of_the_rate_per_s": {"ωB97M-V": -3.3, "PBE0-D3(BJ)": -4.9, "r²SCAN-D4": -6.5, "ωB97M(2)": -8.1, "CCSD(T)": -6.9}, "spread_across_methods_in_powers_of_ten": 4.7, "in_ωB97M-V": {"set_by": "the products' parting", "ΔH_kJ_per_mol": 302, "log10_of_the_prefactor_of_exp(−ΔH/RT)_per_s": 20.1}}}, "species": [{"species": "RhCp(C4H6)", "name": "(butadiene)(cyclopentadienyl)rhodium", "formula": "C9H11Rh", "spin": "singlet", "spins_tried": ["singlet", "triplet"], "starts_relaxed": {"by the learned potential": 54, "by DFT, until clearly higher": 4}, "in_PBE0-D3(BJ)": {"bonds_to_the_centre": [{"ligand": "Cp", "count": 1, "binds": "by 5 of its 5 possible donor atoms", "distances_Å": {"Rh–C": [2.192, 2.192, 2.196, 2.263, 2.263]}, "sum_of_those_bonds'_orders": 1.18, "ligand's_intrinsic_charge_e": -0.37}, {"ligand": "C4H6", "count": 1, "binds": "by 4 of its 4 possible donor atoms", "distances_Å": {"Rh–C": [2.091, 2.091, 2.121, 2.121]}, "sum_of_those_bonds'_orders": 1.88, "ligand's_intrinsic_charge_e": -0.34}], "angles_degrees": {"C4H6–Rh–Cp": [175]}, "centre's_charge_e": {"intrinsic": 0.71, "Bader": 0.49}, "dipole_moment_D": 0.81, "highest_filled_level_eV": -5.64, "orbital_gap_eV": 5.32, "zero_point_energy_kJ_per_mol": 454.5, "entropy_at_298_K_J_per_mol_K": 388, "strongest_harmonic_infrared_bands_[cm⁻¹,km/mol]": [[804, 28], [814, 42], [1033, 14], [3135, 38], [3216, 24]], "atoms_Å": "Rh 0.000 0.000 0.000; C -0.887 -0.023 2.082; C -0.841 -1.353 1.607; C 0.519 -1.668 1.324; C 1.327 -0.547 1.662; C 0.444 0.483 2.091; H -1.772 0.521 2.374; H -1.684 -2.012 1.471; H 0.879 -2.612 0.947; H 2.401 -0.488 1.602; H 0.737 1.474 2.403; C 0.353 1.808 -1.052; C -0.898 1.241 -1.423; C -0.867 -0.099 -1.901; C 0.410 -0.722 -1.952; H 0.330 2.734 -0.488; H 1.220 1.703 -1.693; H -1.845 1.725 -1.218; H -1.791 -0.642 -2.060; H 0.433 -1.796 -2.099; H 1.264 -0.201 -2.370"}}, {"species": "RhCp", "name": "(cyclopentadienyl)rhodium", "formula": "C5H5Rh", "spin": "triplet", "⟨S²⟩_in_ωB97M-V": 2.005, "spins_tried": ["singlet", "triplet", "quintet"], "electronic_energies_of_other_low_spins_over_this_one_kJ_per_mol": {"broken-symmetry singlet (a mixture of spins, with ⟨S²⟩ = 1.01 in ωB97M-V)": {"ωB97M-V": 24.6, "PBE0-D3(BJ)": 25.8, "r²SCAN-D4": 23.4, "ωB97M(2)": 23.0}}, "starts_relaxed": {"by the learned potential": 58, "by DFT, until clearly higher": 3}, "in_PBE0-D3(BJ)": {"bonds_to_the_centre": [{"ligand": "Cp", "count": 1, "binds": "by 5 of its 5 possible donor atoms", "distances_Å": {"Rh–C": [2.231, 2.231, 2.231, 2.231, 2.231]}, "sum_of_those_bonds'_orders": 1.58, "ligand's_intrinsic_charge_e": -0.48}], "centre's_charge_e": {"intrinsic": 0.48, "Bader": 0.31}, "centre's_intrinsic_spin_population": 1.43, "dipole_moment_D": 1.48, "highest_filled_level_eV": -4.95, "orbital_gap_eV": 3.0, "zero_point_energy_kJ_per_mol": 216.9, "entropy_at_298_K_J_per_mol_K": 313, "strongest_harmonic_infrared_bands_[cm⁻¹,km/mol]": [[231, 10], [787, 114], [1016, 49], [3256, 4], [3269, 3]], "atoms_Å": "Rh 0.000 0.000 0.000; C 1.213 1.382 -1.263; C -0.164 1.573 -1.573; C -0.820 2.037 -0.397; C 0.151 2.132 0.640; C 1.408 1.728 0.105; H 1.980 1.065 -1.952; H -0.623 1.426 -2.539; H -1.863 2.302 -0.316; H -0.027 2.482 1.645; H 2.348 1.718 0.634"}}, {"species": "butadiene", "name": "1,3-butadiene", "formula": "C4H6", "smiles": "C=CC=C", "spin": "singlet"}], "notes_on_the_results": {"doubts": ["ωB97M-V's reaction energy is 47 kJ/mol below CCSD(T)'s 361 (both electronic), so the main value is unsure."]}, "run_times": ["search over shapes, conformers and spins, with the learned potential OrbMol-v2, 3 runs (10 to 21 atoms): 28 to 173 s each on 4 vCPUs (AMD EPYC).", "PBE0-D3(BJ) relaxations and vibrations, in our DFT code (21 atoms): 345 s on 8 vCPUs (AMD EPYC).", "single points in four functionals, with PBE0's charges and bond orders, in our DFT code (21 atoms): 177 s on 8 vCPUs (AMD EPYC).", "PBE0-D3(BJ) relaxations and vibrations, in our DFT code, 2 runs (10 to 11 atoms): 17 to 652 s each on 4 vCPUs (AMD EPYC).", "single points in four functionals, with PBE0's charges and bond orders, in our DFT code, 3 runs (10 to 11 atoms): 33 to 598 s each on 4 vCPUs (AMD EPYC).", "PBE0 single points without and with spin–orbit coupling, in our DFT code (21 atoms): 14 s on 8 vCPUs (AMD EPYC).", "CCSD(T) in a triple-zeta basis, and MP2 in a quadruple-zeta one, in our DFT code (21 atoms): 599 s on 32 vCPUs (AMD EPYC).", "PBE0 single points without and with spin–orbit coupling, in our DFT code, 2 runs (10 to 11 atoms): 4 to 105 s each on 4 vCPUs (AMD EPYC).", "CCSD(T) in a triple-zeta basis, and MP2 in a quadruple-zeta one, in our DFT code (11 atoms): 581 s on 16 vCPUs (AMD EPYC).", "CCSD(T) in a triple-zeta basis, and MP2 in a quadruple-zeta one, in our DFT code (10 atoms): 13 s on 8 vCPUs (AMD EPYC).", "PBE0-D3(BJ) single points of the two unrelaxed fragments, in our DFT code (11 atoms): 10 s on 8 vCPUs (AMD EPYC)."]}